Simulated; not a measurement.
{"formula": "Ac4SbBr5", "space_group": "C2/m", "property": "relaxed structure and formation energy", "method": {"name": "r²SCAN+rVV10", "program": "our DFT code", "known_error": "On compounds with a large volume per atom in our tests, it missed measured formation enthalpies by 0.06 eV per atom and volumes by 1.7% on average."}, "notes": ["The values with spin–orbit coupling rest on a further run, with no atom moved and the spins started along c. All the others leave it out. In our tests on six compounds, our DFT code and VASP differed by 0.01 eV per atom on average in the coupling's effect on the formation energy.", "The hull is built from a list of measured and predicted phases of these elements, in the same method. Most of those were relaxed by a learned potential and then loosely by DFT, which in a few left the potential's cell as it was.", "The states at the Fermi level are averaged over about 0.1 eV.", "A label such as Ac1 counts that element's sites, in the structure's order.", "The formation energy is relative to fcc Ac, rhombohedral Sb and solid Br₂.", "Our list of phases has no other structure of this formula, so none was compared.", "Actinium has no stable isotope, so this crystal is radioactive.", "Without a U, r²SCAN+rVV10 can turn an insulating oxide or halide with moments into a metal.", "r²SCAN+rVV10 can give a metal moments that are too large, or that the real one lacks, and can choose the wrong order."], "caution": "Some of these results are doubtful; see the notes after them.", "structure": {"cell": {"a": 19.135, "b": 4.315, "c": 9.415, "beta": 104.97}, "sites": [["Ac", "4i", 0.1767, 0, 0.0701], ["Ac", "4i", 0.4823, 0, 0.745], ["Sb", "2a", 0, 0, 0], ["Br", "2c", 0, 0, 0.5], ["Br", "4i", 0.3494, 0, 0.2074], ["Br", "4i", 0.3132, 0, 0.6705]], "relaxed_in": "r²SCAN+rVV10", "before_relaxation": {"source": "a guess, made by putting other elements into a known structure and scaling its cell", "space_group": "C2/m", "cell": {"a": 19.492, "b": 4.404, "c": 9.257, "beta": 101.74}, "sites": [["Ac", "4i", 0.1591, 0, 0.071], ["Ac", "4i", 0.4994, 0, 0.7707], ["Sb", "2a", 0, 0, 0], ["Br", "2c", 0, 0, 0.5], ["Br", "4i", 0.3303, 0, 0.1847], ["Br", "4i", 0.3314, 0, 0.671]]}}, "values": {"formation_energy_eV_per_atom": -1.771, "energy_above_hull_meV_per_atom": 127, "cohesive_energy_eV_per_atom": 4.33, "band_gap_eV": 0.0, "states_at_fermi_level_per_eV_per_atom": 0.29, "unenhanced_sommerfeld_coefficient_mJ_per_K2_per_mol_of_atoms": 0.69, "density_g_per_cm3": 6.32, "volume_Å3_per_atom": 37.54, "magnetic_order": "antiferromagnetic", "kind_of_order_is_decided_in_this_method": false, "net_moment_μB_per_formula_unit": 0.0, "formation_energy_with_spin_orbit_eV_per_atom": -1.759, "band_gap_with_spin_orbit_eV": 0.0, "states_at_fermi_level_with_spin_orbit_per_eV_per_atom": 0.29, "dimensions_of_bonding": 3, "is_polar": false, "nearest_neighbours_Å": {"Ac–Br": 3.13, "Ac–Sb": 3.18}, "neighbours": {"Ac1": "5 Br (1 at 3.22, 2 at 3.23 and 2 at 3.32 Å), 1 Sb at 3.27 Å and 2 Ac at 4.02 Å", "Ac2": "4 Br (1 at 3.13, 1 at 3.14 and 2 at 3.24 Å) and 2 Sb at 3.18 Å [AcBr₄, with angles of 79, 84, 98 and 175°]", "Sb": "6 Ac (4 at 3.18 and 2 at 3.27 Å) [octahedron, angles 85 to 95°]", "Br1": "4 Ac at 3.24 Å", "Br2": "4 Ac (1 at 3.14, 1 at 3.22 and 2 at 3.32 Å)", "Br3": "3 Ac (1 at 3.13 and 2 at 3.23 Å)"}, "lowest_mixture_of_other_formulas": [{"formula": "AcBr3", "space_group": "P6_3/m", "share_of_atoms": 0.667, "formation_energy_eV_per_atom": -2.394, "structure_is_from": "the Materials Project"}, {"formula": "AcSb", "space_group": "Fm-3m", "share_of_atoms": 0.2, "formation_energy_eV_per_atom": -1.499, "structure_is_by_analogy": true}, {"formula": "Ac", "space_group": "P6_3/mmc", "share_of_atoms": 0.133, "formation_energy_eV_per_atom": -0.018, "lies_below_the_elements_reference": true, "structure_is_from": "the Materials Project"}], "energy_above_that_mixture_meV_per_atom": 127}, "notes_on_the_results": {"notes": ["DFT reaches this structure both by itself and after a learned potential has taken the relaxation's first steps. No distortion of lower symmetry was looked for, except any that an order of spins or orbitals brings, so the crystal may be unstable against one.", "Through its 5 Br, Ac1 shares edges with 4 Ac, and corners with 5 Ac (Ac–Br–Ac 89 to 165°). Through its 4 Br, Ac2 shares an edge with 1 Ac, and corners with 9 Ac (Ac–Br–Ac 84 to 180°). That count leaves out Sb.", "The magnetic order is undecided, since the lowest states are too close to rank with confidence.", "It has no gap, as the valence and conduction bands overlap, by at least 0.27 eV.", "With spin–orbit coupling it has no gap, as the valence and conduction bands overlap by at least 0.26 eV. Without it there is none, as they overlap by at least 0.27 eV. The two overlaps come from different k-points, so a change in them needn't all be the coupling's."]}, "run_times": {"relaxation_and_ground_state": ["The learned potential PET-MAD, first guess at the structure, which DFT may not use (10 atoms): 12 s on 4 vCPUs (AMD EPYC).", "Our DFT code, r²SCAN+rVV10 single point, 4 runs (10 atoms): from 32 s (60 k-points, light settings) to 3.2 min (24 k-points, spin-polarised) on 4 vCPUs (Intel Xeon), summing to 7.6 min.", "Our DFT code, r²SCAN+rVV10 single point, 8 runs (spin-polarised, light settings): from 22 s (10 atoms, 60 k-points) to 2.9 min (20 atoms, 40 k-points) on 16 vCPUs (Intel Xeon), summing to 10 min.", "Our DFT code, r²SCAN+rVV10 relaxation, 9 runs: from 2.0 min (10 atoms, 36 k-points, 11 steps) to 20 min (20 atoms, 60 k-points, spin-polarised, 13 steps) on 16 vCPUs (Intel Xeon), summing to 69 min.", "Our DFT code, r²SCAN+rVV10 single point with band energies, 3 runs (20 atoms, 144 k-points, spin-polarised): from 4.9 min to 6.3 min (both of those: bands at 45 k-points) on 16 vCPUs (Intel Xeon), summing to 17 min.", "Our DFT code, r²SCAN+rVV10 single point with density of states (20 atoms, 40 k-points, 320-point k-mesh for the density of states, spin-polarised): 3.5 min on 16 vCPUs (Intel Xeon).", "Our DFT code, r²SCAN+rVV10+SOC single point with density of states (20 atoms, 40 k-points, 320-point k-mesh for the density of states): 41 min on 16 vCPUs (Intel Xeon).", "Our DFT code, r²SCAN+rVV10+SOC single point with band energies (20 atoms, 40 k-points, bands at 12 k-points): 18 min on 16 vCPUs (Intel Xeon).", "Together these used 43 vCPU-hours."]}}